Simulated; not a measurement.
{"formula": "Mn2VGe", "space_group": "P4/mmm", "property": "magnetic ground state among collinear orders", "method": {"name": "r²SCAN", "program": "dft", "known_error": "On metals of V to Ni other than oxides and halides in our tests, it told rightly whether a magnet has a net moment or is an antiferromagnet in 82 of 96, made strong magnets' net moments 14% too large on average, and gave moments to 13 of 22 that have no magnetic order. Its competing phases and elements may have used any of our builds. Put on one zero, their energies agreed within 0.13 meV per atom in nine of ten, but about one magnetic run in fifty ended in another state."}, "notes": ["The moments are spins alone, and a site's is that within a sphere whose radius is about 0.4 of its atom's shortest bond.", "The polarisation is averaged over about 0.1 eV.", "Moments that are too large can reverse the polarisation's sign, as they do in iron.", "In our tests r²SCAN made most magnetic metals' net moments too large, a few by over half. A weak moment can be several times too large, and even a large one may not be real.", "r²SCAN's large moments on Mn made several metals' volumes over 5% too large in our tests."], "caution": "Some of these results are doubtful; see the notes after them.", "structure": {"cell": {"a": 4.028, "c": 3.472}, "sites": [["Mn", "2e", 0, 0.5, 0.5], ["V", "1a", 0, 0, 0], ["Ge", "1c", 0.5, 0.5, 0]], "relaxed_in": "r²SCAN", "starting_structure": "a calculated one from the Open Quantum Materials Database"}, "values": {"magnetic_order": "ferrimagnetic", "kind_of_order_is_decided_in_this_method": true, "net_moment_μB_per_formula_unit": 4.79, "magnetisation_T": 0.99, "site_moments_μB": {"Mn": 3.45, "V": -1.92, "Ge": -0.05}, "spin_polarisation_at_fermi_level_percent": 6, "list_of_orders": [{"order": "the ground state's order (spins opposed in all of the Mn–V pairs at 2.66 Å, none of the Mn–Mn pairs at 2.85 Å and none at 3.47 Å)", "energy_meV_per_magnetic_atom": 0}, {"order": "spins opposed in 3/4 of the Mn–V pairs at 2.66 Å, half of the Mn–Mn pairs at 2.85 Å and none at 3.47 Å (1.5 μB on V)", "energy_meV_per_magnetic_atom": 147}, {"order": "spins opposed in half of the Mn–V pairs at 2.66 Å, all of the Mn–Mn pairs at 2.85 Å and none at 3.47 Å (0.9 μB on V)", "energy_meV_per_magnetic_atom": 162}]}, "ground_state": {"method": "r²SCAN", "program": "dft", "energy_above_hull_meV_per_atom": 8}, "notes_on_the_results": {"notes": ["By their coarse meshes of k-points, the list's energies can be several meV off.", "Another structure of this formula, one from the Materials Project in space group Fm-3m, lies 8 meV per atom below the crystal.", "Spins are opposed in all of the Mn–V pairs at 2.66 Å and in none of the Mn–Mn pairs at 2.85 Å.", "This is the lowest state found from 13 collinear starts. The list's distances and energies, per Mn or V atom, are from rougher runs with fewer k-points, on the structure relaxed from parallel spins. Some spins of a parallel start turned over by themselves, so there is no relaxed parallel state to compare with. The list leaves out further states, from +201 up."]}}